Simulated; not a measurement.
{"formula": "Ta6Mo5Si", "space_group": "Immm", "property": "orbital make-up of the electronic states", "method": {"name": "r²SCAN, with Löwdin's projections of the states", "program": "our DFT code", "known_error": "In our tests on 61 crystals, our DFT code and VASP agreed within 0.05 eV on a centre and 1 point on a share nine times in ten, but another choice of orbitals often changes a share by 10 to 60% of itself, and typically moves a centre by 0.1 eV, or by 0.3 for an early metal's d and 0.7 for a metal's p."}, "notes": ["Our DFT code projects the states on free atoms' orbitals, made orthogonal by Löwdin's method, and our own script averages over energy, so counts and shares are approximate.", "A shell's centre is the mean energy of the middle 80% of its filled states, over all its element's atoms, and its marks are the means around their 10% and 90% points. Its count includes its share of the bonds, so a formally empty shell has one too.", "Energies are from the Fermi level, and states are counted down to −17 eV. A shell may have gaps between its marks, so its centre is a mean and needn't be a level. Weight in a distant band can pull a mark far out, and the centre too.", "Densities of states are of both spins, and are converged to about 5%, except beside narrow peaks and in dips. Those at the Fermi level are averaged over about 0.1 eV, so beside a steep edge they take in its tail.", "The rest of the states lies in shells that aren't named, such as most elements' outer s, or in no orbital, as between the atoms. Most metals' empty p shells aren't projected on, so their neighbours' counts and shares take in part of that weight.", "These states are calculated without spin–orbit coupling, which would split Ta 5d."], "structure": {"cell": {"a": 4.522, "b": 6.433, "c": 13.606}, "sites": [["Ta", "4g", 0, 0.2432, 0], ["Ta", "8l", 0, 0.2515, 0.3324], ["Mo", "2b", 0, 0.5, 0.5], ["Mo", "4i", 0, 0, 0.1684], ["Mo", "4j", 0.5, 0, 0.3401], ["Si", "2c", 0.5, 0.5, 0]], "relaxed_in": "r²SCAN", "starting_structure": "a calculated one from the Alexandria database"}, "values": {"filled_shells": {"Ta 5d": {"electrons_per_atom": 3.9, "centre_eV": -2.3, "lower_mark_eV": -4.4, "upper_mark_eV": -0.6}, "Mo 4d": {"electrons_per_atom": 5.3, "centre_eV": -2.16, "lower_mark_eV": -4.2, "upper_mark_eV": -0.6}, "Si 3p": {"electrons_per_atom": 2.9, "centre_eV": -3.94, "lower_mark_eV": -5.8, "upper_mark_eV": -1.3}}, "states_at_the_fermi_level_per_eV_per_atom": 0.51, "mean_states_per_eV_per_atom_in_ranges_from_the_fermi_level": {"−1.5 to 0 eV": 1.01, "−0.3 to 0 eV": 0.63, "0 to 0.3 eV": 0.47, "0 to 1.5 eV": 0.46}, "shares_at_the_fermi_level_percent": {"Mo 4d": 38, "Ta 5d": 36, "Si 3p": 4, "the rest": 22}, "states_at_the_fermi_level_per_eV_per_atom_of_its_element": {"Ta 5d": 0.37, "Mo 4d": 0.47, "Si 3p": 0.23}}, "ground_state": {"method": "r²SCAN", "program": "our DFT code", "energy_above_hull_meV_per_atom": 79, "magnetic_order": "none"}, "notes_on_the_results": {"notes": ["Within 1.5 eV of the Fermi level the density of states, per eV and atom and averaged over about 0.1 eV, is highest (1.32) at the lower end of that range. Within 1.5 eV of the Fermi level it is lowest (0.35) at +0.55 eV."]}, "run_times": {"this_property": ["Our DFT code, r²SCAN single point with density of states (12 atoms, 8×8×8 k-mesh, 15×15×15 k-mesh for the density of states): 99 s on 16 vCPUs (Intel Xeon)."]}}